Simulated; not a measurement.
{"formula": "LaAlTeO6", "space_group": "P-31c", "property": "lattice thermal conductivity", "of": {"temperature_K": 600}, "method": {"name": "the phonons' Boltzmann equation with three-phonon, four-phonon and isotope scattering, and wave-like tunnelling between branches, on forces from r²SCAN", "program": "The DFT code, phono3py 4.13 and FourPhonon 1.3, with our own scripts for the force constants", "known_error": "In our test of r²SCAN near 300 K on 44 crystals that are bonded in three dimensions, it lay typically 13% above single crystals' measured values and 50% above polycrystals', and one in ten was off by a factor of 2."}, "notes": ["The crystal is taken as perfectly ordered, and any mixing of its elements on one kind of site, as in a solid solution, would usually lower the conductivity, and greatly if their masses differ widely.", "The conductivity is a mean over directions, for the perfect lattice as it is at 0 K, whether or not that survives to this temperature.", "The force constants were fitted to the forces in 78 randomly displaced supercells, with Born charges found by perturbation theory with r²SCAN.", "The strongest bonds set the cubic forces' share, which says little of a loosely held atom.", "The carriers' medians are weighted by the heat that each mode carries, and that of the free path needn't be the product of the other two. These medians follow whichever modes still carry the heat, so more scattering can raise them.", "Branches are counted from the lowest at each wavevector.", "The phonons' mesh has 405 wavevectors, and a listed mode's share of the heat is that of all its equivalent wavevectors together. The modes nearest Γ also stand for the longer waves that the mesh misses, so their shares, and those of the lowest frequencies, depend on the mesh.", "Tunnelling between branches is in the conductivity, and is left out of the shares of the heat and of the medians.", "Wavevectors q are in the reciprocal axes of the conventional cell.", "The values leave out spin–orbit coupling.", "The remaining notes are on the crystal's structure and ground state.", "The gap in r²SCAN is typically 20 to 30% too narrow, by our tests."], "caution": "Some of these results are doubtful; see the notes after them.", "values": {"conductivity_W_per_m_K": 4.0, "conductivity_by_axis_W_per_m_K": {"a": 4.3, "b": 4.3, "c": 3.2}, "isotopically_pure_conductivity_W_per_m_K": 4.0, "conductivity_in_100_nm_grains_W_per_m_K": 3.3, "conductivity_by_axis_within_one_100_nm_grain_W_per_m_K": {"a": 3.6, "b": 3.6, "c": 2.6}, "frequency_below_which_heat_is_carried_in_100_nm_grains_cm-1": {"50%": 81, "90%": 301}, "percent_of_heat_by_the_lowest_three_branches_in_100_nm_grains": 50, "lattice_thermal_diffusivity_mm2_per_s": 1.4, "isochoric_heat_capacity_MJ_per_m3_K": 2.91, "heat_carriers": {"median_free_path_nm": 11, "median_speed_km_per_s": 2.9, "median_lifetime_ps": 4.1, "percent_of_heat_capacity_that_carries_half_the_heat": 1.4}, "frequency_below_which_heat_is_carried_cm-1": {"50%": 70, "90%": 244}, "percent_of_heat_by_frequency_cm-1": {"0 to 50": 22, "50 to 100": 46, "100 to 150": 13, "150 to 200": 6, "200 to 250": 3, "250 to 300": 2, "300 to 350": 2, "350 to 400": 1, "over 400": 5}, "percent_of_heat_by_branch": {"1": 17, "2": 18, "3": 24, "4": 5, "5": 7, "6": 3, "7 to 54": 26}, "modes_that_carry_the_most_heat": [{"branch": 3, "at": "q = (1/9, 0, 0)", "equivalent_wavevectors": 6, "frequency_cm-1": 59, "speed_km_per_s": 6.6, "lifetime_ps": 13, "percent_of_heat": 8.5}, {"branch": 3, "at": "q = (1/9, 0, 1/5)", "equivalent_wavevectors": 12, "frequency_cm-1": 68, "speed_km_per_s": 6.2, "lifetime_ps": 7.0, "percent_of_heat": 6.4}, {"branch": 2, "at": "q = (1/9, 0, 1/5)", "equivalent_wavevectors": 12, "frequency_cm-1": 37, "speed_km_per_s": 3.7, "lifetime_ps": 17, "percent_of_heat": 5.6}, {"branch": 1, "at": "q = (1/9, 0, 1/5)", "equivalent_wavevectors": 12, "frequency_cm-1": 35, "speed_km_per_s": 3.9, "lifetime_ps": 13, "percent_of_heat": 4.6}, {"branch": 3, "at": "q = (0, 0, 1/5)", "equivalent_wavevectors": 2, "frequency_cm-1": 38, "speed_km_per_s": 5.8, "lifetime_ps": 26, "percent_of_heat": 3.4}, {"branch": 2, "at": "q = (1/9, 0, 0)", "equivalent_wavevectors": 6, "frequency_cm-1": 36, "speed_km_per_s": 4.2, "lifetime_ps": 10, "percent_of_heat": 2.6}, {"branch": 5, "at": "q = (1/9, 0, 2/5)", "equivalent_wavevectors": 12, "frequency_cm-1": 87, "speed_km_per_s": 4.8, "lifetime_ps": 3.9, "percent_of_heat": 1.7}, {"branch": 1, "at": "q = (1/9, 0, 2/5)", "equivalent_wavevectors": 12, "frequency_cm-1": 43, "speed_km_per_s": 2.9, "lifetime_ps": 7.2, "percent_of_heat": 1.1}], "heat_capacity_weighted_anharmonic_linewidth_percent_of_frequency": 2.6, "cubic_forces_at_classical_thermal_displacements_percent_of_harmonic": 17, "four_phonon_percent_of_heat_carrying_phonons_scattering": 7, "tunnelling_percent_of_conductivity": 13}, "structure": {"cell": {"a": 5.069, "c": 10.484}, "sites": [["La", "2b", 0, 0, 0], ["Al", "2c", "1/3", "2/3", 0.25], ["Te", "2d", "2/3", "1/3", 0.25], ["O", "12i", 0.0018, 0.3771, 0.1478]], "relaxed_in": "r²SCAN", "starting_structure": "a calculated one from the Alexandria database"}, "ground_state": {"method": "r²SCAN", "program": "dft", "energy_above_hull_meV_per_atom": 0, "magnetic_order": "none"}, "notes_on_the_results": {"notes": ["The conductivity would be 6% higher without four-phonon scattering, and 1% higher in the relaxation-time approximation.", "Our own correction for the longest sound waves, which phono3py's mesh samples poorly, gives 11% of the conductivity.", "The grains' walls are taken to scatter every phonon. The conductivity in grains includes 0.52 W/(m K) of tunnelling, which was calculated again with the walls' scattering added to the modes' widths. The values by axis within one grain include tunnelling.", "Tunnelling isn't calculated again for the mean values without four-phonon scattering and with one isotope of each element, but is held at 0.52 W/(m K).", "By the fitted force constants, the lowest optical mode at Γ is 87 cm⁻¹, moving the atoms mostly perpendicular to c, with 51% of its kinetic energy on Te, 39% on O and 10% on Al; and the lowest mode of the waves that double the cell, at M, is 37 cm⁻¹, moving the atoms mostly perpendicular to c, with 61% of its kinetic energy on La, 19% on Te and 18% on O. Under 40 cm⁻¹ the fit can be off by tens of cm⁻¹, and can hide a weak instability. A mode can be low because its atoms are heavy, so these shares needn't show which atom is held most loosely.", "A separate calculation of its harmonic spectrum, by frozen waves, found no imaginary mode at its own wavevectors."]}, "run_times": {"this_property": ["Drawing of randomly displaced supercells: 2 s on 4 vCPUs (AMD EPYC).", "r²SCAN single point, 76 runs: from 7 s (54 atoms, 2×2×2 k-mesh) to 27 s (90 atoms, 2×2×2 k-mesh) on 16 vCPUs (AMD EPYC), summing to 19 min.", "r²SCAN single point, 6 runs (54 atoms, 6 k-points): 18 to 29 s each on 4 vCPUs (AMD EPYC), summing to 2.4 min.", "r²SCAN DFPT permittivity and Born charges with their ground state (18 atoms, 48 k-points, further k-points of its own for the field's response): 14 s on 16 vCPUs (AMD EPYC).", "phono3py and FourPhonon, phonon Boltzmann transport with three-phonon scattering and randomly sampled four-phonon processes, after a fit of force constants to given forces (18 atoms, 405 three-phonon q-points): 4.0 min on 16 vCPUs (AMD EPYC).", "Together these used 6.3 vCPU-hours."]}}